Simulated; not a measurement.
{"series": "Loss of SMe from B(SMe)Z2 as a radical, in the gas", "what_changes": "the ligand Z, which stays", "about": "These values are gathered from the members' own records, and the series may have further members that aren't given here. A pair of members is compared in the methods that have both. The methods disagree on it if two put it in opposite orders, each by more than any stated margin, and it's otherwise too close to tell if one is within that margin. Signs are counted likewise. A percentage is null where the mean size is within the margin. Agreement between methods doesn't show that they're right.", "quantities": [{"quantity": "the reaction's enthalpy at 298 K, in kJ/mol", "methods_and_checks": ["Single points, in Gaussian bases, on PBE0-D3(BJ) structures, with shared vibrational and spin–orbit terms. CCSD(T) is in a triple-zeta basis, with MP2's correction to quadruple zeta. A member may never have been made. The check that follows covers only the members that are marked as within it. On 36 measured main-group bond enthalpies (nearly all to H, halogens or alkyls, and none of them to Ga or In), ωB97M-V is off by a mean of 10 kJ/mol (3.1%), and passes the marks that were set beforehand."], "members": [{"member": "BH2(SMe) (Z = H)", "ωB97M-V": 470.9, "PBE0-D3(BJ)": 462.3, "r²SCAN-D4": 453.1, "ωB97M(2)": 469.1, "CCSD(T)": 461.3}, {"member": "BMe2(SMe) (Z = Me)", "ωB97M-V": 448.0, "PBE0-D3(BJ)": 434.8, "r²SCAN-D4": 424.0, "ωB97M(2)": 449.2, "CCSD(T)": 443.5}, {"member": "BCl2(SMe) (Z = Cl)", "ωB97M-V": 436.6, "PBE0-D3(BJ)": 422.9, "r²SCAN-D4": 410.7, "ωB97M(2)": 435.9, "CCSD(T)": 427.7}, {"member": "B(SMe)3 (Z = SMe, methanethiolato)", "ωB97M-V": 416.6, "PBE0-D3(BJ)": 401.6, "r²SCAN-D4": 387.3, "ωB97M(2)": 417.7, "CCSD(T)": 410.3}], "agreement": {"margin": 4.0, "all methods": {"on_each_member's_sign": {"agree": 4, "disagree": 0}, "on_each_pair's_order": {"agree": 6, "disagree": 0}}, "PBE0-D3(BJ) against ωB97M-V": {"on_each_member's_sign": {"agree": 4, "disagree": 0}, "on_each_pair's_order": {"agree": 6, "disagree": 0}, "mean_difference": -12.6, "mean_absolute_difference_as_percent_of_the_mean_size": 2.8, "mean_absolute_difference_in_changes_between_members_as_percent_of_their_mean_size": 11.3}, "r²SCAN-D4 against ωB97M-V": {"on_each_member's_sign": {"agree": 4, "disagree": 0}, "on_each_pair's_order": {"agree": 6, "disagree": 0}, "mean_difference": -24.2, "mean_absolute_difference_as_percent_of_the_mean_size": 5.5, "mean_absolute_difference_in_changes_between_members_as_percent_of_their_mean_size": 20.9}, "ωB97M(2) against ωB97M-V": {"on_each_member's_sign": {"agree": 4, "disagree": 0}, "on_each_pair's_order": {"agree": 6, "disagree": 0}, "mean_difference": -0.05, "mean_absolute_difference_as_percent_of_the_mean_size": 0.3, "mean_absolute_difference_in_changes_between_members_as_percent_of_their_mean_size": 6.2}, "CCSD(T) against ωB97M-V": {"on_each_member's_sign": {"agree": 4, "disagree": 0}, "on_each_pair's_order": {"agree": 6, "disagree": 0}, "mean_difference": -7.33, "mean_absolute_difference_as_percent_of_the_mean_size": 1.7, "mean_absolute_difference_in_changes_between_members_as_percent_of_their_mean_size": 10.3}}}, {"quantity": "the length of the bond that breaks, in Å", "methods_and_checks": ["Relaxed in PBE0-D3(BJ), in the DFT code. On 33 measured gas-phase bond lengths, PBE0-D3(BJ) is off by a mean of 0.009 Å (0.5%), and passes the marks that were set beforehand."], "members": [{"member": "BH2(SMe) (Z = H)", "PBE0-D3(BJ)": 1.75}, {"member": "BMe2(SMe) (Z = Me)", "PBE0-D3(BJ)": 1.787}, {"member": "BCl2(SMe) (Z = Cl)", "PBE0-D3(BJ)": 1.776}, {"member": "B(SMe)3 (Z = SMe, methanethiolato)", "PBE0-D3(BJ)": 1.798}]}]}